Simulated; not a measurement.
{"series": "Ions by the loss of X from YCl2X, in the gas", "what_changes": "the ligand X", "about": "These values are gathered from the members' own records, and the series may have further members that aren't given here. A pair of members is compared in the methods that have both. The methods disagree on it if two put it in opposite orders, each by more than any stated margin, and it's otherwise too close to tell if one is within that margin. Signs are counted likewise. A percentage is null where the mean size is within the margin. Agreement between methods doesn't show that they're right.", "quantities": [{"quantity": "the threshold at 0 K of dissociative attachment, with the electron on what is lost, in eV", "methods_and_checks": ["A threshold is the least energy that an electron has to bring for the parts at rest, with no barrier or resonance calculated, and a negative one means that the step gives out energy. Single points in PySCF, in a triple-zeta basis with diffuse functions (quadruple zeta for CCSD(T)), on ωB97X-D3(BJ) structures, with a shared spin–orbit shift and, unless the value is vertical, zero-point energy. A member may never have been made. Each ion has the lowest form that any start reached. Other isomers weren't searched for, and may lie lower. Thresholds of attachment aren't checked against measurements."], "members": [{"member": "e⁻ + YHCl2 → YCl2 + H⁻ (X = H)", "ωB97M-V": 2.32, "PBE0-D3(BJ)": 2.28, "r²SCAN-D4": 2.25, "B2GP-PLYP-D3(BJ)": 2.34, "CCSD(T)": 2.3}, {"member": "e⁻ + YMeCl2 → YCl2 + CH3⁻ (X = Me)", "ωB97M-V": 2.92, "PBE0-D3(BJ)": 2.89, "r²SCAN-D4": 2.85, "B2GP-PLYP-D3(BJ)": 2.83, "CCSD(T)": 2.84}, {"member": "e⁻ + YEtCl2 → YCl2 + C2H5⁻ (X = Et)", "note": "YEtCl2 has 1 further Y–C contact at a bonding distance (2.68 Å) and 1 further Y–H contact at a bonding distance (2.26 Å).", "ωB97M-V": 3.1, "PBE0-D3(BJ)": 3.1, "r²SCAN-D4": 3.07, "B2GP-PLYP-D3(BJ)": 3.05, "CCSD(T)": 3.04}, {"member": "e⁻ + Y(iPr)Cl2 → YCl2 + iPr⁻ (X = iPr, isopropyl)", "note": "Y(iPr)Cl2 has 2 further Y–C contacts at a bonding distance (2.76, 2.78 Å) and 2 further Y–H contacts at a bonding distance (2.44, 2.47 Å).", "ωB97M-V": 2.95, "PBE0-D3(BJ)": 2.9, "r²SCAN-D4": 2.87, "B2GP-PLYP-D3(BJ)": 2.89, "CCSD(T)": 2.89}, {"member": "e⁻ + Y(tBu)Cl2 → YCl2 + tBu⁻ (X = tBu, tert-butyl)", "note": "Y(tBu)Cl2 has 1 further Y–C contact at a bonding distance (2.55 Å).", "ωB97M-V": 2.69, "PBE0-D3(BJ)": 2.64, "r²SCAN-D4": 2.55, "B2GP-PLYP-D3(BJ)": 2.62, "CCSD(T)": 2.61}, {"member": "e⁻ + Y(vinyl)Cl2 → YCl2 + C2H3⁻ (X = vinyl, vinyl)", "note": "Y(vinyl)Cl2 has 1 further Y–C contact at a bonding distance (2.60 Å) and 1 further Y–H contact at a bonding distance (2.30 Å).", "ωB97M-V": 2.89, "PBE0-D3(BJ)": 2.88, "r²SCAN-D4": 2.88, "B2GP-PLYP-D3(BJ)": 2.86, "CCSD(T)": 2.87}, {"member": "e⁻ + YPhCl2 → YCl2 + Ph⁻ (X = Ph)", "note": "YPhCl2 has 1 further Y–C contact at a bonding distance (2.65 Å) and 1 further Y–H contact at a bonding distance (2.36 Å).", "ωB97M-V": 2.38, "PBE0-D3(BJ)": 2.41, "r²SCAN-D4": 2.4, "B2GP-PLYP-D3(BJ)": 2.4, "CCSD(T)": 2.4}, {"member": "e⁻ + Y(SiH3)Cl2 → YCl2 + SiH3⁻ (X = SiH3, silyl)", "ωB97M-V": 1.07, "PBE0-D3(BJ)": 1.08, "r²SCAN-D4": 1.03, "B2GP-PLYP-D3(BJ)": 1.14, "CCSD(T)": 1.1}, {"member": "e⁻ + YFCl2 → YCl2 + F⁻ (X = F)", "ωB97M-V": 3.5, "PBE0-D3(BJ)": 3.41, "r²SCAN-D4": 3.5, "B2GP-PLYP-D3(BJ)": 3.35, "CCSD(T)": 3.49}, {"member": "e⁻ + YCl3 → YCl2 + Cl⁻ (X = Cl)", "ωB97M-V": 1.76, "PBE0-D3(BJ)": 1.72, "r²SCAN-D4": 1.75, "B2GP-PLYP-D3(BJ)": 1.72, "CCSD(T)": 1.78}, {"member": "e⁻ + YCl2Br → YCl2 + Br⁻ (X = Br)", "ωB97M-V": 1.38, "PBE0-D3(BJ)": 1.34, "r²SCAN-D4": 1.37, "B2GP-PLYP-D3(BJ)": 1.38, "CCSD(T)": 1.38}, {"member": "e⁻ + YCl2I → YCl2 + I⁻ (X = I)", "ωB97M-V": 0.89, "PBE0-D3(BJ)": 0.87, "r²SCAN-D4": 0.87, "B2GP-PLYP-D3(BJ)": 0.96, "CCSD(T)": 0.88}, {"member": "e⁻ + YCl2(NCO) → YCl2 + NCO⁻ (X = NCO, isocyanato)", "ωB97M-V": 1.85, "PBE0-D3(BJ)": 1.83, "r²SCAN-D4": 1.87, "B2GP-PLYP-D3(BJ)": 1.78, "CCSD(T)": 1.78}, {"member": "e⁻ + YCl2(NHMe) → YCl2 + NHMe⁻ (X = NHMe, methylamido)", "ωB97M-V": 3.65, "PBE0-D3(BJ)": 3.61, "r²SCAN-D4": 3.59, "B2GP-PLYP-D3(BJ)": 3.61, "CCSD(T)": 3.63}, {"member": "e⁻ + YCl2(NHtBu) → YCl2 + NHtBu⁻ (X = NHtBu, tert-butylamido)", "ωB97M-V": 3.41, "PBE0-D3(BJ)": 3.38, "r²SCAN-D4": 3.31, "B2GP-PLYP-D3(BJ)": 3.38, "CCSD(T)": 3.38}, {"member": "e⁻ + YCl2(NMe2) → YCl2 + NMe2⁻ (X = NMe2, dimethylamido)", "ωB97M-V": 3.34, "PBE0-D3(BJ)": 3.27, "r²SCAN-D4": 3.21, "B2GP-PLYP-D3(BJ)": 3.33, "CCSD(T)": 3.37}, {"member": "e⁻ + YCl2(NEtMe) → YCl2 + NEtMe⁻ (X = NEtMe, ethylmethylamido)", "ωB97M-V": 3.23, "PBE0-D3(BJ)": 3.17, "r²SCAN-D4": 3.1, "B2GP-PLYP-D3(BJ)": 3.22, "CCSD(T)": 3.26}, {"member": "e⁻ + YCl2(NEt2) → YCl2 + NEt2⁻ (X = NEt2, diethylamido)", "note": "YCl2(NEt2) has 2 further Y–C contacts at a bonding distance (2.93, 2.98 Å).", "ωB97M-V": 3.18, "PBE0-D3(BJ)": 3.09, "r²SCAN-D4": 3.02, "B2GP-PLYP-D3(BJ)": 3.18, "CCSD(T)": 3.18}, {"member": "e⁻ + YCl2(NiPr2) → YCl2 + NiPr2⁻ (X = NiPr2, diisopropylamido)", "note": "YCl2(NiPr2) has 2 further Y–C contacts at a bonding distance (2.89 Å).", "ωB97M-V": 3.23, "PBE0-D3(BJ)": 3.17, "r²SCAN-D4": 3.08, "B2GP-PLYP-D3(BJ)": 3.25}, {"member": "e⁻ + YCl2(OMe) → YCl2 + OCH3⁻ (X = OMe, methoxo)", "ωB97M-V": 3.59, "PBE0-D3(BJ)": 3.47, "r²SCAN-D4": 3.48, "B2GP-PLYP-D3(BJ)": 3.55, "CCSD(T)": 3.62}, {"member": "e⁻ + YCl2(OEt) → YCl2 + OEt⁻ (X = OEt, ethoxo)", "ωB97M-V": 3.49, "PBE0-D3(BJ)": 3.37, "r²SCAN-D4": 3.35, "B2GP-PLYP-D3(BJ)": 3.44, "CCSD(T)": 3.51}, {"member": "e⁻ + YCl2(OiPr) → YCl2 + OiPr⁻ (X = OiPr, isopropoxo)", "ωB97M-V": 3.42, "PBE0-D3(BJ)": 3.31, "r²SCAN-D4": 3.27, "B2GP-PLYP-D3(BJ)": 3.37, "CCSD(T)": 3.43}, {"member": "e⁻ + YCl2(OtBu) → YCl2 + OtBu⁻ (X = OtBu, tert-butoxo)", "ωB97M-V": 3.41, "PBE0-D3(BJ)": 3.32, "r²SCAN-D4": 3.28, "B2GP-PLYP-D3(BJ)": 3.38, "CCSD(T)": 3.42}, {"member": "e⁻ + YCl2(OSiMe3) → YCl2 + OSiMe3⁻ (X = OSiMe3, trimethylsiloxo)", "ωB97M-V": 2.95, "PBE0-D3(BJ)": 2.9, "r²SCAN-D4": 2.87, "B2GP-PLYP-D3(BJ)": 2.9, "CCSD(T)": 2.91}, {"member": "e⁻ + YCl2(SH) → YCl2 + SH⁻ (X = SH, sulfanyl)", "ωB97M-V": 1.79, "PBE0-D3(BJ)": 1.79, "r²SCAN-D4": 1.79, "B2GP-PLYP-D3(BJ)": 1.79, "CCSD(T)": 1.78}, {"member": "e⁻ + YCl2(SMe) → YCl2 + SMe⁻ (X = SMe, methanethiolato)", "ωB97M-V": 1.97, "PBE0-D3(BJ)": 1.99, "r²SCAN-D4": 2.0, "B2GP-PLYP-D3(BJ)": 2.0, "CCSD(T)": 1.97}], "agreement": {"margin": 0.05, "all methods": {"on_each_member's_sign": {"agree": 26, "disagree": 0}, "on_each_pair's_order": {"agree": 295, "disagree": 1, "too_close_to_tell": 29}}, "PBE0-D3(BJ) against ωB97M-V": {"on_each_member's_sign": {"agree": 26, "disagree": 0}, "on_each_pair's_order": {"agree": 304, "disagree": 0, "too_close_to_tell": 21}, "mean_difference": -0.045, "mean_absolute_difference_as_percent_of_the_mean_size": 1.8, "mean_absolute_difference_in_changes_between_members_as_percent_of_their_mean_size": 5.2}, "r²SCAN-D4 against ωB97M-V": {"on_each_member's_sign": {"agree": 26, "disagree": 0}, "on_each_pair's_order": {"agree": 306, "disagree": 0, "too_close_to_tell": 19}, "mean_difference": -0.0673, "mean_absolute_difference_as_percent_of_the_mean_size": 2.7, "mean_absolute_difference_in_changes_between_members_as_percent_of_their_mean_size": 7.9}, "B2GP-PLYP-D3(BJ) against ωB97M-V": {"on_each_member's_sign": {"agree": 26, "disagree": 0}, "on_each_pair's_order": {"agree": 303, "disagree": 0, "too_close_to_tell": 22}, "mean_difference": -0.0246, "mean_absolute_difference_as_percent_of_the_mean_size": 1.6, "mean_absolute_difference_in_changes_between_members_as_percent_of_their_mean_size": 5.8}, "CCSD(T) against ωB97M-V": {"on_each_member's_sign": {"agree": 25, "disagree": 0}, "on_each_pair's_order": {"agree": 283, "disagree": 0, "too_close_to_tell": 17}, "mean_difference": -0.0124, "mean_absolute_difference_as_percent_of_the_mean_size": 1.1, "mean_absolute_difference_in_changes_between_members_as_percent_of_their_mean_size": 4.3}}}, {"quantity": "the threshold at 0 K of dissociative ionisation, in eV", "methods_and_checks": ["A threshold is the least energy that an electron has to bring for the parts at rest, with no barrier or resonance calculated, and a negative one means that the step gives out energy. Single points in PySCF, in a triple-zeta basis with diffuse functions (quadruple zeta for CCSD(T)), on ωB97X-D3(BJ) structures, with a shared spin–orbit shift and, unless the value is vertical, zero-point energy. A member may never have been made. Each ion has the lowest form that any start reached. Other isomers weren't searched for, and may lie lower. The check that follows covers only the members that are marked as within it. On 16 measured thresholds of dissociative ionisation (of halomethanes, three hydrides and three carbonyls), ωB97M-V is off by a mean of 0.25 eV (2.1%), which passes the limit of 3% that was set beforehand, as do its trends."], "members": [{"member": "e⁻ + YHCl2 → YCl2⁺ + H + 2 e⁻ (X = H)", "ωB97M-V": 9.64, "PBE0-D3(BJ)": 9.44, "r²SCAN-D4": 9.45, "B2GP-PLYP-D3(BJ)": 9.48, "CCSD(T)": 9.66}, {"member": "e⁻ + YMeCl2 → YCl2⁺ + CH3 + 2 e⁻ (X = Me)", "ωB97M-V": 9.53, "PBE0-D3(BJ)": 9.39, "r²SCAN-D4": 9.24, "B2GP-PLYP-D3(BJ)": 9.41, "CCSD(T)": 9.53}, {"member": "e⁻ + YEtCl2 → YCl2⁺ + C2H5 + 2 e⁻ (X = Et)", "note": "YEtCl2 has 1 further Y–C contact at a bonding distance (2.68 Å) and 1 further Y–H contact at a bonding distance (2.26 Å).", "ωB97M-V": 9.41, "PBE0-D3(BJ)": 9.28, "r²SCAN-D4": 9.15, "B2GP-PLYP-D3(BJ)": 9.34, "CCSD(T)": 9.46}, {"member": "e⁻ + Y(iPr)Cl2 → YCl2⁺ + iPr + 2 e⁻ (X = iPr, isopropyl)", "note": "Y(iPr)Cl2 has 2 further Y–C contacts at a bonding distance (2.76, 2.78 Å) and 2 further Y–H contacts at a bonding distance (2.44, 2.47 Å).", "ωB97M-V": 9.22, "PBE0-D3(BJ)": 9.07, "r²SCAN-D4": 8.96, "B2GP-PLYP-D3(BJ)": 9.17, "CCSD(T)": 9.3}, {"member": "e⁻ + Y(tBu)Cl2 → YCl2⁺ + tBu + 2 e⁻ (X = tBu, tert-butyl)", "note": "Y(tBu)Cl2 has 1 further Y–C contact at a bonding distance (2.55 Å).", "ωB97M-V": 9.11, "PBE0-D3(BJ)": 8.97, "r²SCAN-D4": 8.84, "B2GP-PLYP-D3(BJ)": 9.11, "CCSD(T)": 9.23}, {"member": "e⁻ + Y(vinyl)Cl2 → YCl2⁺ + C2H3 + 2 e⁻ (X = vinyl, vinyl)", "note": "Y(vinyl)Cl2 has 1 further Y–C contact at a bonding distance (2.60 Å) and 1 further Y–H contact at a bonding distance (2.30 Å).", "ωB97M-V": 10.15, "PBE0-D3(BJ)": 9.97, "r²SCAN-D4": 9.86, "B2GP-PLYP-D3(BJ)": 10.09, "CCSD(T)": 10.17}, {"member": "e⁻ + YPhCl2 → YCl2⁺ + Ph + 2 e⁻ (X = Ph)", "note": "YPhCl2 has 1 further Y–C contact at a bonding distance (2.65 Å) and 1 further Y–H contact at a bonding distance (2.36 Å).", "ωB97M-V": 10.07, "PBE0-D3(BJ)": 9.9, "r²SCAN-D4": 9.78, "B2GP-PLYP-D3(BJ)": 10.09, "CCSD(T)": 10.16}, {"member": "e⁻ + Y(SiH3)Cl2 → YCl2⁺ + SiH3 + 2 e⁻ (X = SiH3, silyl)", "ωB97M-V": 9.07, "PBE0-D3(BJ)": 8.97, "r²SCAN-D4": 8.82, "B2GP-PLYP-D3(BJ)": 9.01, "CCSD(T)": 9.11}, {"member": "e⁻ + YFCl2 → YCl2⁺ + F + 2 e⁻ (X = F)", "ωB97M-V": 13.39, "PBE0-D3(BJ)": 13.21, "r²SCAN-D4": 13.31, "B2GP-PLYP-D3(BJ)": 13.33, "CCSD(T)": 13.47}, {"member": "e⁻ + YCl3 → YCl2⁺ + Cl + 2 e⁻ (X = Cl)", "ωB97M-V": 11.91, "PBE0-D3(BJ)": 11.81, "r²SCAN-D4": 11.84, "B2GP-PLYP-D3(BJ)": 11.86, "CCSD(T)": 11.94}, {"member": "e⁻ + YCl2Br → YCl2⁺ + Br + 2 e⁻ (X = Br)", "ωB97M-V": 11.17, "PBE0-D3(BJ)": 11.18, "r²SCAN-D4": 11.22, "B2GP-PLYP-D3(BJ)": 11.24, "CCSD(T)": 11.28}, {"member": "e⁻ + YCl2I → YCl2⁺ + I + 2 e⁻ (X = I)", "ωB97M-V": 10.37, "PBE0-D3(BJ)": 10.41, "r²SCAN-D4": 10.4, "B2GP-PLYP-D3(BJ)": 10.5, "CCSD(T)": 10.46}, {"member": "e⁻ + YCl2(NCO) → YCl2⁺ + NCO + 2 e⁻ (X = NCO, isocyanato)", "ωB97M-V": 11.89, "PBE0-D3(BJ)": 11.81, "r²SCAN-D4": 11.74, "B2GP-PLYP-D3(BJ)": 12.01, "CCSD(T)": 12.0}, {"member": "e⁻ + YCl2(NHMe) → YCl2⁺ + NHMe + 2 e⁻ (X = NHMe, methylamido)", "ωB97M-V": 10.6, "PBE0-D3(BJ)": 10.46, "r²SCAN-D4": 10.36, "B2GP-PLYP-D3(BJ)": 10.6, "CCSD(T)": 10.71}, {"member": "e⁻ + YCl2(NHtBu) → YCl2⁺ + NHtBu + 2 e⁻ (X = NHtBu, tert-butylamido)", "ωB97M-V": 10.71, "PBE0-D3(BJ)": 10.56, "r²SCAN-D4": 10.46, "B2GP-PLYP-D3(BJ)": 10.74, "CCSD(T)": 10.83}, {"member": "e⁻ + YCl2(NMe2) → YCl2⁺ + NMe2 + 2 e⁻ (X = NMe2, dimethylamido)", "ωB97M-V": 10.37, "PBE0-D3(BJ)": 10.24, "r²SCAN-D4": 10.13, "B2GP-PLYP-D3(BJ)": 10.42, "CCSD(T)": 10.52}, {"member": "e⁻ + YCl2(NEtMe) → YCl2⁺ + NEtMe + 2 e⁻ (X = NEtMe, ethylmethylamido)", "ωB97M-V": 10.36, "PBE0-D3(BJ)": 10.23, "r²SCAN-D4": 10.13, "B2GP-PLYP-D3(BJ)": 10.42, "CCSD(T)": 10.53}, {"member": "e⁻ + YCl2(NEt2) → YCl2⁺ + NEt2 + 2 e⁻ (X = NEt2, diethylamido)", "note": "YCl2(NEt2) has 2 further Y–C contacts at a bonding distance (2.93, 2.98 Å).", "ωB97M-V": 10.4, "PBE0-D3(BJ)": 10.25, "r²SCAN-D4": 10.14, "B2GP-PLYP-D3(BJ)": 10.48, "CCSD(T)": 10.56}, {"member": "e⁻ + YCl2(NiPr2) → YCl2⁺ + NiPr2 + 2 e⁻ (X = NiPr2, diisopropylamido)", "note": "YCl2(NiPr2) has 2 further Y–C contacts at a bonding distance (2.89 Å).", "ωB97M-V": 10.53, "PBE0-D3(BJ)": 10.38, "r²SCAN-D4": 10.26, "B2GP-PLYP-D3(BJ)": 10.62}, {"member": "e⁻ + YCl2(OMe) → YCl2⁺ + OCH3 + 2 e⁻ (X = OMe, methoxo)", "ωB97M-V": 11.62, "PBE0-D3(BJ)": 11.42, "r²SCAN-D4": 11.38, "B2GP-PLYP-D3(BJ)": 11.67, "CCSD(T)": 11.8}, {"member": "e⁻ + YCl2(OEt) → YCl2⁺ + OEt + 2 e⁻ (X = OEt, ethoxo)", "note": "OEt keeps 1 imaginary mode, of up to 64i cm⁻¹, which pushing the atoms that way didn't remove.", "ωB97M-V": 11.6, "PBE0-D3(BJ)": 11.4, "r²SCAN-D4": 11.36, "B2GP-PLYP-D3(BJ)": 11.68, "CCSD(T)": 11.8}, {"member": "e⁻ + YCl2(OiPr) → YCl2⁺ + OiPr + 2 e⁻ (X = OiPr, isopropoxo)", "ωB97M-V": 11.7, "PBE0-D3(BJ)": 11.51, "r²SCAN-D4": 11.46, "B2GP-PLYP-D3(BJ)": 11.77, "CCSD(T)": 11.9}, {"member": "e⁻ + YCl2(OtBu) → YCl2⁺ + OtBu + 2 e⁻ (X = OtBu, tert-butoxo)", "ωB97M-V": 11.75, "PBE0-D3(BJ)": 11.55, "r²SCAN-D4": 11.51, "B2GP-PLYP-D3(BJ)": 11.83, "CCSD(T)": 11.95}, {"member": "e⁻ + YCl2(OSiMe3) → YCl2⁺ + OSiMe3 + 2 e⁻ (X = OSiMe3, trimethylsiloxo)", "ωB97M-V": 12.4, "PBE0-D3(BJ)": 12.21, "r²SCAN-D4": 12.16, "B2GP-PLYP-D3(BJ)": 12.49, "CCSD(T)": 12.6}, {"member": "e⁻ + YCl2(SH) → YCl2⁺ + SH + 2 e⁻ (X = SH, sulfanyl)", "ωB97M-V": 10.62, "PBE0-D3(BJ)": 10.55, "r²SCAN-D4": 10.52, "B2GP-PLYP-D3(BJ)": 10.6, "CCSD(T)": 10.67}, {"member": "e⁻ + YCl2(SMe) → YCl2⁺ + SMe + 2 e⁻ (X = SMe, methanethiolato)", "ωB97M-V": 10.33, "PBE0-D3(BJ)": 10.26, "r²SCAN-D4": 10.22, "B2GP-PLYP-D3(BJ)": 10.35, "CCSD(T)": 10.41}], "agreement": {"margin": 0.05, "all methods": {"on_each_member's_sign": {"agree": 26, "disagree": 0}, "on_each_pair's_order": {"agree": 299, "disagree": 9, "too_close_to_tell": 17}}, "PBE0-D3(BJ) against ωB97M-V": {"on_each_member's_sign": {"agree": 26, "disagree": 0}, "on_each_pair's_order": {"agree": 306, "disagree": 0, "too_close_to_tell": 19}, "mean_difference": -0.134, "mean_absolute_difference_as_percent_of_the_mean_size": 1.3, "mean_absolute_difference_in_changes_between_members_as_percent_of_their_mean_size": 5.3}, "r²SCAN-D4 against ωB97M-V": {"on_each_member's_sign": {"agree": 26, "disagree": 0}, "on_each_pair's_order": {"agree": 306, "disagree": 3, "too_close_to_tell": 16}, "mean_difference": -0.201, "mean_absolute_difference_as_percent_of_the_mean_size": 1.9, "mean_absolute_difference_in_changes_between_members_as_percent_of_their_mean_size": 7.8}, "B2GP-PLYP-D3(BJ) against ωB97M-V": {"on_each_member's_sign": {"agree": 26, "disagree": 0}, "on_each_pair's_order": {"agree": 307, "disagree": 0, "too_close_to_tell": 18}, "mean_difference": 0.015, "mean_absolute_difference_as_percent_of_the_mean_size": 0.6, "mean_absolute_difference_in_changes_between_members_as_percent_of_their_mean_size": 6.9}, "CCSD(T) against ωB97M-V": {"on_each_member's_sign": {"agree": 25, "disagree": 0}, "on_each_pair's_order": {"agree": 282, "disagree": 0, "too_close_to_tell": 18}, "mean_difference": 0.106, "mean_absolute_difference_as_percent_of_the_mean_size": 1.0, "mean_absolute_difference_in_changes_between_members_as_percent_of_their_mean_size": 5.8}}}, {"quantity": "the threshold at 0 K of dissociative attachment, with the electron on what remains, in eV", "methods_and_checks": ["A threshold is the least energy that an electron has to bring for the parts at rest, with no barrier or resonance calculated, and a negative one means that the step gives out energy. Single points in PySCF, in a triple-zeta basis with diffuse functions (quadruple zeta for CCSD(T)), on ωB97X-D3(BJ) structures, with a shared spin–orbit shift and, unless the value is vertical, zero-point energy. A member may never have been made. Each ion has the lowest form that any start reached. Other isomers weren't searched for, and may lie lower. Thresholds of attachment aren't checked against measurements."], "members": [{"member": "e⁻ + YHCl2 → YCl2⁻ + H (X = H)", "ωB97M-V": 1.49, "PBE0-D3(BJ)": 1.5, "r²SCAN-D4": 1.74, "B2GP-PLYP-D3(BJ)": 1.33, "CCSD(T)": 1.38}, {"member": "e⁻ + YMeCl2 → YCl2⁻ + CH3 (X = Me)", "ωB97M-V": 1.38, "PBE0-D3(BJ)": 1.46, "r²SCAN-D4": 1.53, "B2GP-PLYP-D3(BJ)": 1.26, "CCSD(T)": 1.25}, {"member": "e⁻ + YEtCl2 → YCl2⁻ + C2H5 (X = Et)", "note": "YEtCl2 has 1 further Y–C contact at a bonding distance (2.68 Å) and 1 further Y–H contact at a bonding distance (2.26 Å).", "ωB97M-V": 1.26, "PBE0-D3(BJ)": 1.35, "r²SCAN-D4": 1.44, "B2GP-PLYP-D3(BJ)": 1.19, "CCSD(T)": 1.18}, {"member": "e⁻ + Y(iPr)Cl2 → YCl2⁻ + iPr (X = iPr, isopropyl)", "note": "Y(iPr)Cl2 has 2 further Y–C contacts at a bonding distance (2.76, 2.78 Å) and 2 further Y–H contacts at a bonding distance (2.44, 2.47 Å).", "ωB97M-V": 1.07, "PBE0-D3(BJ)": 1.14, "r²SCAN-D4": 1.25, "B2GP-PLYP-D3(BJ)": 1.02, "CCSD(T)": 1.02}, {"member": "e⁻ + Y(tBu)Cl2 → YCl2⁻ + tBu (X = tBu, tert-butyl)", "note": "Y(tBu)Cl2 has 1 further Y–C contact at a bonding distance (2.55 Å).", "ωB97M-V": 0.96, "PBE0-D3(BJ)": 1.03, "r²SCAN-D4": 1.13, "B2GP-PLYP-D3(BJ)": 0.96, "CCSD(T)": 0.95}, {"member": "e⁻ + Y(vinyl)Cl2 → YCl2⁻ + C2H3 (X = vinyl, vinyl)", "note": "Y(vinyl)Cl2 has 1 further Y–C contact at a bonding distance (2.60 Å) and 1 further Y–H contact at a bonding distance (2.30 Å).", "ωB97M-V": 2.0, "PBE0-D3(BJ)": 2.04, "r²SCAN-D4": 2.15, "B2GP-PLYP-D3(BJ)": 1.94, "CCSD(T)": 1.89}, {"member": "e⁻ + YPhCl2 → YCl2⁻ + Ph (X = Ph)", "note": "YPhCl2 has 1 further Y–C contact at a bonding distance (2.65 Å) and 1 further Y–H contact at a bonding distance (2.36 Å).", "ωB97M-V": 1.91, "PBE0-D3(BJ)": 1.96, "r²SCAN-D4": 2.07, "B2GP-PLYP-D3(BJ)": 1.94, "CCSD(T)": 1.88}, {"member": "e⁻ + Y(SiH3)Cl2 → YCl2⁻ + SiH3 (X = SiH3, silyl)", "ωB97M-V": 0.92, "PBE0-D3(BJ)": 1.03, "r²SCAN-D4": 1.11, "B2GP-PLYP-D3(BJ)": 0.86, "CCSD(T)": 0.83}, {"member": "e⁻ + YFCl2 → YCl2⁻ + F (X = F)", "ωB97M-V": 5.24, "PBE0-D3(BJ)": 5.27, "r²SCAN-D4": 5.6, "B2GP-PLYP-D3(BJ)": 5.18, "CCSD(T)": 5.19}, {"member": "e⁻ + YCl3 → YCl2⁻ + Cl (X = Cl)", "ωB97M-V": 3.76, "PBE0-D3(BJ)": 3.88, "r²SCAN-D4": 4.13, "B2GP-PLYP-D3(BJ)": 3.71, "CCSD(T)": 3.66}, {"member": "e⁻ + YCl2Br → YCl2⁻ + Br (X = Br)", "ωB97M-V": 3.02, "PBE0-D3(BJ)": 3.24, "r²SCAN-D4": 3.51, "B2GP-PLYP-D3(BJ)": 3.09, "CCSD(T)": 3.0}, {"member": "e⁻ + YCl2I → YCl2⁻ + I (X = I)", "ωB97M-V": 2.22, "PBE0-D3(BJ)": 2.48, "r²SCAN-D4": 2.69, "B2GP-PLYP-D3(BJ)": 2.35, "CCSD(T)": 2.18}, {"member": "e⁻ + YCl2(NCO) → YCl2⁻ + NCO (X = NCO, isocyanato)", "ωB97M-V": 3.74, "PBE0-D3(BJ)": 3.88, "r²SCAN-D4": 4.03, "B2GP-PLYP-D3(BJ)": 3.86, "CCSD(T)": 3.72}, {"member": "e⁻ + YCl2(NHMe) → YCl2⁻ + NHMe (X = NHMe, methylamido)", "ωB97M-V": 2.45, "PBE0-D3(BJ)": 2.52, "r²SCAN-D4": 2.65, "B2GP-PLYP-D3(BJ)": 2.45, "CCSD(T)": 2.43}, {"member": "e⁻ + YCl2(NHtBu) → YCl2⁻ + NHtBu (X = NHtBu, tert-butylamido)", "ωB97M-V": 2.56, "PBE0-D3(BJ)": 2.63, "r²SCAN-D4": 2.75, "B2GP-PLYP-D3(BJ)": 2.58, "CCSD(T)": 2.55}, {"member": "e⁻ + YCl2(NMe2) → YCl2⁻ + NMe2 (X = NMe2, dimethylamido)", "ωB97M-V": 2.22, "PBE0-D3(BJ)": 2.31, "r²SCAN-D4": 2.42, "B2GP-PLYP-D3(BJ)": 2.27, "CCSD(T)": 2.24}, {"member": "e⁻ + YCl2(NEtMe) → YCl2⁻ + NEtMe (X = NEtMe, ethylmethylamido)", "ωB97M-V": 2.21, "PBE0-D3(BJ)": 2.3, "r²SCAN-D4": 2.41, "B2GP-PLYP-D3(BJ)": 2.27, "CCSD(T)": 2.25}, {"member": "e⁻ + YCl2(NEt2) → YCl2⁻ + NEt2 (X = NEt2, diethylamido)", "note": "YCl2(NEt2) has 2 further Y–C contacts at a bonding distance (2.93, 2.98 Å).", "ωB97M-V": 2.25, "PBE0-D3(BJ)": 2.31, "r²SCAN-D4": 2.43, "B2GP-PLYP-D3(BJ)": 2.33, "CCSD(T)": 2.28}, {"member": "e⁻ + YCl2(NiPr2) → YCl2⁻ + NiPr2 (X = NiPr2, diisopropylamido)", "note": "YCl2(NiPr2) has 2 further Y–C contacts at a bonding distance (2.89 Å).", "ωB97M-V": 2.38, "PBE0-D3(BJ)": 2.44, "r²SCAN-D4": 2.55, "B2GP-PLYP-D3(BJ)": 2.46}, {"member": "e⁻ + YCl2(OMe) → YCl2⁻ + OCH3 (X = OMe, methoxo)", "ωB97M-V": 3.47, "PBE0-D3(BJ)": 3.49, "r²SCAN-D4": 3.67, "B2GP-PLYP-D3(BJ)": 3.52, "CCSD(T)": 3.52}, {"member": "e⁻ + YCl2(OEt) → YCl2⁻ + OEt (X = OEt, ethoxo)", "note": "OEt keeps 1 imaginary mode, of up to 64i cm⁻¹, which pushing the atoms that way didn't remove.", "ωB97M-V": 3.45, "PBE0-D3(BJ)": 3.47, "r²SCAN-D4": 3.65, "B2GP-PLYP-D3(BJ)": 3.52, "CCSD(T)": 3.52}, {"member": "e⁻ + YCl2(OiPr) → YCl2⁻ + OiPr (X = OiPr, isopropoxo)", "ωB97M-V": 3.55, "PBE0-D3(BJ)": 3.57, "r²SCAN-D4": 3.75, "B2GP-PLYP-D3(BJ)": 3.62, "CCSD(T)": 3.62}, {"member": "e⁻ + YCl2(OtBu) → YCl2⁻ + OtBu (X = OtBu, tert-butoxo)", "ωB97M-V": 3.6, "PBE0-D3(BJ)": 3.62, "r²SCAN-D4": 3.8, "B2GP-PLYP-D3(BJ)": 3.68, "CCSD(T)": 3.67}, {"member": "e⁻ + YCl2(OSiMe3) → YCl2⁻ + OSiMe3 (X = OSiMe3, trimethylsiloxo)", "ωB97M-V": 4.25, "PBE0-D3(BJ)": 4.27, "r²SCAN-D4": 4.45, "B2GP-PLYP-D3(BJ)": 4.34, "CCSD(T)": 4.32}, {"member": "e⁻ + YCl2(SH) → YCl2⁻ + SH (X = SH, sulfanyl)", "ωB97M-V": 2.47, "PBE0-D3(BJ)": 2.62, "r²SCAN-D4": 2.81, "B2GP-PLYP-D3(BJ)": 2.45, "CCSD(T)": 2.39}, {"member": "e⁻ + YCl2(SMe) → YCl2⁻ + SMe (X = SMe, methanethiolato)", "ωB97M-V": 2.18, "PBE0-D3(BJ)": 2.33, "r²SCAN-D4": 2.51, "B2GP-PLYP-D3(BJ)": 2.2, "CCSD(T)": 2.13}], "agreement": {"margin": 0.05, "all methods": {"on_each_member's_sign": {"agree": 26, "disagree": 0}, "on_each_pair's_order": {"agree": 299, "disagree": 9, "too_close_to_tell": 17}}, "PBE0-D3(BJ) against ωB97M-V": {"on_each_member's_sign": {"agree": 26, "disagree": 0}, "on_each_pair's_order": {"agree": 306, "disagree": 0, "too_close_to_tell": 19}, "mean_difference": 0.0819, "mean_absolute_difference_as_percent_of_the_mean_size": 3.2, "mean_absolute_difference_in_changes_between_members_as_percent_of_their_mean_size": 5.4}, "r²SCAN-D4 against ωB97M-V": {"on_each_member's_sign": {"agree": 26, "disagree": 0}, "on_each_pair's_order": {"agree": 306, "disagree": 3, "too_close_to_tell": 16}, "mean_difference": 0.239, "mean_absolute_difference_as_percent_of_the_mean_size": 9.4, "mean_absolute_difference_in_changes_between_members_as_percent_of_their_mean_size": 7.8}, "B2GP-PLYP-D3(BJ) against ωB97M-V": {"on_each_member's_sign": {"agree": 26, "disagree": 0}, "on_each_pair's_order": {"agree": 307, "disagree": 0, "too_close_to_tell": 18}, "mean_difference": 0.0142, "mean_absolute_difference_as_percent_of_the_mean_size": 2.5, "mean_absolute_difference_in_changes_between_members_as_percent_of_their_mean_size": 6.9}, "CCSD(T) against ωB97M-V": {"on_each_member's_sign": {"agree": 25, "disagree": 0}, "on_each_pair's_order": {"agree": 282, "disagree": 0, "too_close_to_tell": 18}, "mean_difference": -0.0232, "mean_absolute_difference_as_percent_of_the_mean_size": 2.2, "mean_absolute_difference_in_changes_between_members_as_percent_of_their_mean_size": 5.8}}}]}